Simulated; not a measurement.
{"what": "The passage of one Si atom through monolayer h-BN with a divacancy.", "series": ["Non-metal atoms through monolayer h-BN with a divacancy (the atom changes)", "Si atoms through openings in monolayer h-BN (the opening changes)", "Si atoms through sheets with a divacancy (the sheet changes)"], "method": "Plane-wave PAW DFT in VASP 6.6.1, with Gaussian smearing of 0.01 eV, and a correction of the energy for the cell's dipole. Structures, and every value that names no other method, are from r²SCAN+rVV10 on Γ alone, at its own lattice constant. Structures, paths and vibrations are on quicker settings (450 eV, coarser grids and softer datasets), and the values under energies are single points at 500 eV. At each minimum and top the next lower total moment was tried too. So was the next higher, if the free guest and the empty sheet have that much, if moments were opposed, or if the gap for turning a spin was under 1.2 eV. Where a low-lying state had two or more unpaired electrons on separate atoms, one start with those opposed was tried as well. The values of HSE06+D3(BJ), rev-vdW-DF2, RPBE+D3(0) are single points at those structures, from r²SCAN+rVV10's lowest spin state and any of another total within 0.4 eV, and not their own minima or saddles. D3 is added by the library dftd3, with no three-body term. The periodic cell is neutral, with one guest, and the sheet free-standing, with no substrate or field. Spin is collinear, with no spin–orbit coupling. Energies are static, with no zero-point or thermal terms, except where they say so.", "search": "The learned potential PET-MAD-S 1.6 proposed the structures: it dropped the atom on up to ten spots of each face (or of one, where they're alike) and put it at 16 random places in the sheet, all within 2.5 Å of the defect's middle. The minima and tops given here were then relaxed in r²SCAN+rVV10, with every atom free and the cell fixed, by our own optimiser. A hop's images were roughly relaxed across it, each with a spring to its proposed place, and its saddle was then converged with no spring. A saddle's order was tested only in the guest's own vibrations. The atom was also dropped into the widest channel in r²SCAN+rVV10 itself, and straight over the potential's best landing if that lay within the sheet and no other drop had reached it. The path is the lowest over all those hops, which may be joined through copies by symmetry. Hops that looked far lower than the highest weren't climbed. No path was tried on which the atom stays behind in place of one of the sheet's, or carries one away, so a lower route may exist.", "lab_check": "This kind missed its only measured barrier: r²SCAN+rVV10 gives 4.2 eV for H through flat graphene, four times the 1.0 eV that one lab infers for it (Sun et al., arXiv:1912.09220), perhaps of another process. H's binding to graphene is within 3% of a value inferred from its lifetime on graphite, and Si's bond in graphene's vacancy within 4% of its imaged length. Six of seven observed sites or moments are right. The exception is H on h-BN, which is seen on B in a thin film, and here rests unbonded. Nothing is checked for the chalcogenides, or for a barrier at a defect.", "known_errors": "The search can miss a lower path or minimum. Two random cases that were searched again, harder and from another seed, gave the same within 1 meV, which is too few to say how often. The cell's size is still untested for atoms. The other functionals are at the main one's lattice constant, so part of their spread is strain. In graphene and h-BN, RPBE gains about 0.8 eV for each Å by which the sheet's bonds lengthen in all, which can be most of a low barrier, and rev-vdW-DF2 a third of that. ", "definitions": "A minimum counts if the guest has pulled none of the sheet's atoms from its place and lies within 3.3 Å of the defect's axis, or else only where no other was found. A landing is the lowest such one that an atom dropped from that side relaxed into, which can lie within the sheet, or any lower one on the paths at over 0.5 Å from the middle on that side, if the way from there has the same top. A barrier is the path's top over that landing, so it leaves out the energy to get away again afterwards. The binding energy is the free atom's and the empty sheet's, less that of the deepest minimum that counts, which needn't lie on the path. A height is over the sheet's middle plane, as that lies about the atom. ", "empty_sheet": {"cell": "B35N35", "lattice_constant_A": 2.498, "faces_are_alike": true, "widest_straight_channel_radius_to_the_nuclei_A": 1.8, "buckling_A": 0.03, "cell_moment_muB": 0, "gap_between_the_cells_levels_at_Γ_eV": {"r²SCAN+rVV10": 2.36, "HSE06+D3(BJ)": 3.51}, "about": "It was relaxed from the lowest form that an earlier search, in our DFT code, had found from starts near the plain cut. One whose atoms have hopped to other sites could be lower.", "largest_move_as_the_opening_relaxed_A": 0.34}, "free_atom_moment_muB": {"r²SCAN+rVV10": 2.0, "HSE06+D3(BJ)": 2.0, "rev-vdW-DF2": 2.0, "RPBE+D3(0)": 2.0}, "outcome": "A trap lies on the path, out of which the atom has to climb about 0.7 eV in r²SCAN+rVV10, more than the barrier from above. In r²SCAN+rVV10 the top lies 8.6 eV under the free atom, so the barrier and any rate are only those of moving between two bound sites, and not of getting free. In r²SCAN+rVV10 the opening holds the atom 8.6 eV more tightly than the perfect sheet's face does, so getting away costs more than passing.", "energies": {"barrier_from_above_eV": {"r²SCAN+rVV10": 0.25, "HSE06+D3(BJ)": 0.33, "rev-vdW-DF2": 0.28, "RPBE+D3(0)": 0.31}, "binding_energy_eV": {"r²SCAN+rVV10": 9.35, "HSE06+D3(BJ)": 9.57, "rev-vdW-DF2": 8.73, "RPBE+D3(0)": 8.3}, "top_over_the_free_atom_eV": {"r²SCAN+rVV10": -8.61, "HSE06+D3(BJ)": -8.73, "rev-vdW-DF2": -8.07, "RPBE+D3(0)": -7.63}, "top_over_the_deepest_minimum_eV": {"r²SCAN+rVV10": 0.74, "HSE06+D3(BJ)": 0.83, "rev-vdW-DF2": 0.66, "RPBE+D3(0)": 0.66}, "deepest_minimum_over_an_adatom_on_the_perfect_sheet_eV": {"r²SCAN+rVV10": -8.6, "HSE06+D3(BJ)": -8.79, "rev-vdW-DF2": -7.95, "RPBE+D3(0)": -7.64}, "top_over_an_adatom_on_the_perfect_sheet_eV": {"r²SCAN+rVV10": -7.86, "HSE06+D3(BJ)": -7.95, "rev-vdW-DF2": -7.3, "RPBE+D3(0)": -6.98}}, "agreement": {"barrier_from_above": "The 4 functionals span 0.080 eV (32% of r²SCAN+rVV10's value), and agree on the sign.", "binding_energy": "The 4 functionals span 1.27 eV (14% of r²SCAN+rVV10's value), and agree on the sign.", "top_over_the_free_atom": "The 4 functionals span 1.10 eV (13% of r²SCAN+rVV10's value), and agree on the sign."}, "the_guest's_vibrations_per_cm": {"about": "Harmonic, and negative where imaginary. The sheet is held still, so the top's lowest, which is taken as the one along the path, can be real. Those under about 100, or 200 for H, are within the noise.", "at_the_landing_from_above": [226, 468, 476], "at_the_top": [108, 509, 537]}, "what_zero_point_energy_would_add_to_the_barrier_eV": -0.01, "landing_from_above": {"height_A": 1.01, "nearest_neighbours_A": {"N": [1.76, 1.76]}, "moment_in_the_guest's_paw_sphere_muB": 0.0, "guest_bader_charge_e": 1.48, "largest_move_of_a_sheet_atom_A": 0.6, "cell_moment_muB": 0, "gap_between_the_cells_levels_at_Γ_eV": {"r²SCAN+rVV10": 2.63, "HSE06+D3(BJ)": 3.21}}, "deepest_minimum": {"height_A": 0.0, "nearest_neighbours_A": {"N": [1.77, 1.77], "B": [2.08, 2.08]}, "moment_in_the_guest's_paw_sphere_muB": 0.0, "guest_bader_charge_e": 2.25, "largest_move_of_a_sheet_atom_A": 0.62, "sheet_bonds_opened": ["B–B from 1.94 to 2.80 Å"], "cell_moment_muB": 0, "gap_between_the_cells_levels_at_Γ_eV": {"r²SCAN+rVV10": 2.61, "HSE06+D3(BJ)": 3.36}}, "top_of_the_path": {"height_A": 0.64, "nearest_neighbours_A": {"N": [1.74, 1.76], "B": [2.11]}, "moment_in_the_guest's_paw_sphere_muB": 0.0, "guest_bader_charge_e": 1.58, "largest_move_of_a_sheet_atom_A": 0.6, "cell_moment_muB": 0, "gap_between_the_cells_levels_at_Γ_eV": {"r²SCAN+rVV10": 1.96, "HSE06+D3(BJ)": 2.6}, "energy_of_deforming_the_sheet_alone_eV": 1.41}, "path": {"about": "From above to below, in r²SCAN+rVV10 on the quicker settings. Energies count from the landing from above, and the images' include the smearing's entropy. Images are only roughly relaxed, on springs, and can lie a few per cent over a saddle. Of two humps in a hop that mirror each other only one was climbed.", "steps": [{"minimum_eV": 0.0, "height_A": 1.01, "nearest_neighbours_A": {"N": [1.76, 1.76]}}, {"hop": "climbed", "top_eV": 0.25, "images_height_A": [1.01, 0.74, 0.64, 0.2, -0.15, -0.49, -0.76, -1.01], "images_eV": [0.0, 0.17, 0.25, -0.33, -0.42, 0.05, 0.16, 0.0], "images_cell_moment_muB": [0.0, 0.0, 0.0, 0.0, 0.0, 0.0, 0.0, 0.0], "its_dips_relaxed": [{"minimum_eV": -0.49, "height_A": -0.01, "nearest_neighbours_A": {"N": [1.77, 1.77], "B": [2.08, 2.08]}}]}, {"minimum_eV": 0.0, "height_A": -1.01, "nearest_neighbours_A": {"N": [1.76, 1.76]}}], "crosses_this_far_from_the_axis_A": 0.2}, "structures": {"about": "Cartesian positions in Å, from r²SCAN+rVV10, of the guest and then of 24 of the sheet's atoms about its way.", "cell": [[14.99, 0.0, 0.0], [-7.495, 12.982, 0.0], [0.0, 0.0, 14.0]], "empty": ["B -1.98 2.48 0.00", "N -0.88 1.57 0.00", "N -1.92 3.93 0.01", "B 1.91 -3.95 0.01", "B 0.84 -1.61 0.00", "N 1.96 -2.52 0.01", "B 1.81 0.07 0.00", "N 3.16 -0.43 0.00", "B 0.48 2.24 -0.01", "N 1.76 1.56 -0.01", "B -0.65 4.60 0.00", "N 0.55 3.78 -0.01", "B 3.23 -1.86 0.01", "B 4.38 0.32 0.00", "B 3.02 2.39 -0.01", "N -4.36 -0.31 0.00", "B -4.31 -1.74 -0.01", "N -3.00 -2.36 -0.01", "B -3.14 0.48 0.00", "N -1.80 -0.02 -0.01", "N -3.26 1.88 0.01", "B -0.56 -3.82 -0.01", "B -1.70 -1.53 -0.01", "N -0.47 -2.30 -0.01"], "landing_from_above": ["Si -0.44 0.25 1.15", "B -1.87 2.53 0.30", "N -0.60 1.85 0.44", "N -1.88 3.97 0.11", "B 1.88 -3.95 -0.01", "B 0.70 -1.68 -0.04", "N 1.89 -2.50 0.01", "B 1.81 0.23 -0.05", "N 3.11 -0.39 0.00", "B 0.61 2.52 0.10", "N 1.81 1.71 -0.07", "B -0.63 4.68 0.01", "N 0.62 3.96 -0.05", "B 3.15 -1.82 0.01", "B 4.36 0.35 -0.02", "B 3.08 2.47 -0.09", "N -4.37 -0.36 0.11", "B -4.37 -1.80 0.00", "N -3.12 -2.52 -0.05", "B -3.12 0.35 0.29", "N -1.91 -0.41 0.44", "N -3.12 1.80 0.33", "B -0.60 -3.91 -0.09", "B -1.88 -1.79 0.10", "N -0.58 -2.42 -0.06"], "deepest_minimum": ["Si -0.16 0.09 0.00", "B -1.81 2.48 0.17", "N -0.52 1.80 0.26", "N -1.84 3.95 0.20", "B 1.85 -3.94 0.27", "B 0.52 -1.81 0.49", "N 1.81 -2.47 0.33", "B 1.83 0.46 -0.48", "N 3.04 -0.34 -0.33", "B 0.66 2.58 0.06", "N 1.90 1.87 -0.21", "B -0.62 4.70 0.17", "N 0.64 4.01 0.10", "B 3.05 -1.76 0.00", "B 4.33 0.37 -0.27", "B 3.15 2.56 -0.16", "N -4.34 -0.38 -0.20", "B -4.38 -1.82 -0.17", "N -3.15 -2.56 -0.10", "B -3.05 0.32 -0.17", "N -1.82 -0.45 -0.26", "N -3.06 1.77 0.00", "B -0.64 -4.01 0.16", "B -1.90 -1.86 -0.06", "N -0.67 -2.58 0.21"], "top_of_the_path": ["Si -0.36 0.09 0.70", "B -1.84 2.50 0.32", "N -0.55 1.82 0.43", "N -1.86 3.95 0.24", "B 1.86 -3.93 0.20", "B 0.61 -1.73 0.23", "N 1.86 -2.47 0.26", "B 1.84 0.33 -0.25", "N 3.09 -0.37 -0.14", "B 0.64 2.54 0.11", "N 1.85 1.77 -0.13", "B -0.62 4.69 0.14", "N 0.63 3.97 0.04", "B 3.12 -1.80 0.07", "B 4.36 0.36 -0.14", "B 3.12 2.51 -0.15", "N -4.37 -0.36 -0.08", "B -4.38 -1.81 -0.18", "N -3.14 -2.55 -0.23", "B -3.11 0.34 0.06", "N -1.89 -0.42 0.04", "N -3.10 1.78 0.23", "B -0.61 -3.94 -0.06", "B -1.91 -1.83 -0.13", "N -0.62 -2.49 -0.09"]}, "run_times": ["r²SCAN+rVV10 relaxations of the perfect sheet's unit in VASP, at eight lattice constants (2 atoms): 412 s on 8 vCPUs (AMD EPYC).", "r²SCAN+rVV10 relaxation in VASP, with any trials of other spin states, 8 runs (70 to 71 atoms): 876 to 7,200 s each on 16 vCPUs (AMD EPYC, Intel Xeon).", "a search for resting places and paths, by the learned potential PET-MAD-S 1.6 (71 atoms): 125 s on 8 vCPUs (AMD EPYC).", "r²SCAN+rVV10 relaxation of one image across its path, in VASP, 12 runs (71 atoms): 417 to 1,434 s each on 16 vCPUs (AMD EPYC, Intel Xeon).", "r²SCAN+rVV10 search for a saddle in VASP, with the guest's vibrations and any trials of other spin states there, 3 runs (71 atoms): 1,337 to 1,766 s each on 16 vCPUs (AMD EPYC, Intel Xeon).", "single points in VASP, with any trials of other spin states, by r²SCAN+rVV10, rev-vdW-DF2, RPBE+D3(0), 4 runs (70 to 71 atoms): 757 to 3,489 s each on 16 vCPUs (AMD EPYC, Intel Xeon).", "single points in VASP, with any trials of other spin states, by r²SCAN+rVV10, HSE06+D3(BJ), 4 runs (70 to 71 atoms): 322 to 473 s each on 32 vCPUs (AMD EPYC, Intel Xeon).", "single points in VASP, with any trials of other spin states, by r²SCAN+rVV10 (70 atoms): 3,576 s on 16 vCPUs (AMD EPYC).", "the guest's vibrations by finite differences, in r²SCAN+rVV10, in VASP (71 atoms): 336 s on 16 vCPUs (Intel Xeon).", "single points in VASP, with any trials of other spin states, by r²SCAN+rVV10, rev-vdW-DF2, RPBE+D3(0) (1 atoms): 586 s on 8 vCPUs (AMD EPYC).", "single points in VASP, with any trials of other spin states, by r²SCAN+rVV10, HSE06+D3(BJ) (1 atoms): 366 s on 8 vCPUs (AMD EPYC).", "single points in VASP, with any trials of other spin states, by r²SCAN+rVV10 (1 atoms): 328 s on 8 vCPUs (AMD EPYC)."]}